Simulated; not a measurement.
{"formula": "HfCuBi", "space_group": "Pmma", "property": "magnetic ground state among collinear orders", "method": {"name": "r²SCAN+rVV10", "program": "dft", "known_error": "On metals with no moment on V to Ni or in an f shell in our tests, it told rightly whether a magnet has a net moment or is an antiferromagnet in 4 of 7, gave moments to 7 of 18 that have no magnetic order, and made weak magnets' moments several times too large. Its competing phases and elements may have used any of our builds. Put on one zero, their energies agreed within 0.13 meV per atom in nine of ten, but about one magnetic run in fifty ended in another state."}, "notes": ["The moments are spins alone, and a site's is that within a sphere whose radius is about 0.4 of its atom's shortest bond.", "The values leave out spin–orbit coupling."], "caution": "Some of these results are doubtful; see the notes after them.", "structure": {"cell": {"a": 4.172, "b": 3.222, "c": 10.003}, "sites": [["Hf", "2e", 0.25, 0, 0.1545], ["Cu", "2f", 0.25, 0.5, 0.9367], ["Bi", "2f", 0.25, 0.5, 0.6651]], "relaxed_in": "r²SCAN+rVV10", "starting_structure": "a calculated one from the Alexandria database"}, "values": {"magnetic_order": "antiferromagnetic", "kind_of_order_is_decided_in_this_method": true, "net_moment_μB_per_formula_unit": 0.0, "site_moments_μB": {"Hf": [0.15, -0.15]}, "list_of_orders": [{"order": "the ground state's order (spins opposed in half of the Hf–Hf pairs at 3.73 Å and half at 7.24 Å)", "energy_meV_per_magnetic_atom": -6.2}, {"order": "spins opposed in none of the Hf–Hf pairs at 3.73 Å and all at 7.24 Å", "energy_meV_per_magnetic_atom": -1.6}, {"order": "parallel spins", "energy_meV_per_magnetic_atom": 0}, {"order": "no moments", "energy_meV_per_magnetic_atom": 11.1}]}, "ground_state": {"method": "r²SCAN+rVV10", "program": "dft", "energy_above_hull_meV_per_atom": 41}, "notes_on_the_results": {"notes": ["By their coarse meshes of k-points, the list's energies can be several meV off.", "In a separate calculation of its elastic constants at 0 K, a strain lowered the structure's energy, so it came out mechanically unstable. These values are for it undistorted.", "Spins are parallel out to 3.22 Å, and opposed in half of the Hf–Hf pairs at 3.73 Å and in all at 4.17 Å. The spins form alternating (102) layers, 3.2 Å apart. DFT often gives a metal weak moments that the real one lacks, so this one's may not be real.", "This is the lowest state found from 12 collinear starts. The list's distances and energies, per Hf, are from rougher runs with fewer k-points, on the structure relaxed from parallel spins. With the two compared states relaxed and with the full k-points, this state lies 4.1 meV per Hf below parallel spins."]}}